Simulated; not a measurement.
{"formula": "Mg4RhIn3", "space_group": "P4/mmm", "property": "plasma frequency and Fermi velocity", "method": {"name": "r²SCAN", "program": "The DFT code and BoltzTraP2 26.3.1", "known_error": "In our tests on 28 metals, its plasma frequencies missed the measured ones by 13% in the median and were mostly too high, most of all in the magnets Fe and FeSn, at 1.7 and 2.6 times the measured."}, "notes": ["BoltzTraP2 interpolated the bands from 1995 irreducible k-points. The sums over the Fermi surface are at 300 K, without spin–orbit coupling. The plasma frequency is Drude's, unscreened. All electrons are taken to have one mean free path λ, which isn't calculated. Correlations that make electrons heavier are left out."], "structure": {"cell": {"a": 3.22, "c": 15.809}, "sites": [["Mg", "2g", 0, 0, 0.0899], ["Mg", "2g", 0, 0, 0.3615], ["Rh", "1c", 0.5, 0.5, 0], ["In", "1d", 0.5, 0.5, 0.5], ["In", "2h", 0.5, 0.5, 0.2258]], "relaxed_in": "r²SCAN", "starting_structure": "a calculated one from the Alexandria database"}, "values": {"plasma_frequency_eV": 7.11, "rms_fermi_velocity_1e5_m_per_s": 10.7, "resistivity_times_mean_free_path_1e-16_ohm_m2": 11.3, "lowest_plasma_frequency_eV": 6.9, "highest_plasma_frequency_eV": 7.21, "resistivity_times_mean_free_path_along_best_axis_1e-16_ohm_m2": 11.1, "resistivity_times_mean_free_path_along_worst_axis_1e-16_ohm_m2": 11.4}, "ground_state": {"method": "r²SCAN", "program": "dft", "energy_above_hull_meV_per_atom": 39, "magnetic_order": "none"}, "notes_on_the_results": {"notes": ["The plasma frequency is 7.21 eV in the ab plane and 6.90 along c, with a root mean square of 7.11. On their own k-mesh, these sums have 0.35 states per eV and atom at the Fermi level.", "The resistivity times λ is 11.4 × 10⁻¹⁶ Ω m² in the ab plane and 11.1 along c, with a harmonic mean of 11.3."]}, "run_times": {"this_property": ["r²SCAN single point with band energies, 2 runs (8 atoms, 288 k-points): 14 s (bands at 57 k-points) and 20 s (bands at 132 k-points) on 4 vCPUs (AMD EPYC).", "r²SCAN single point with band energies, 7 runs (8 atoms, 288 k-points): from 8 s (bands at 308 k-points) to 29 s (bands at 1,995 k-points) on 16 vCPUs (AMD EPYC), summing to 1.8 min.", "BoltzTraP2, band interpolation and Boltzmann transport, 5 runs (8 atoms, 6 bands): from 13 s (57 irreducible k-points) to 37 s (1,995 irreducible k-points) on 4 vCPUs (Intel Xeon), summing to 92 s.", "Together these used 36 vCPU-minutes."]}}